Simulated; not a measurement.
{"formula": "Co(CH4N2S)2(SCN)2", "space_group": "P-1", "property": "band gap and magnetic moments under pressure", "method": {"name": "r²SCAN+rVV10, from cells of slightly less and more volume with the shape and atoms relaxed, at 0 K", "program": "dft", "known_error": "In our tests of r²SCAN on nine mostly stiff crystals without moments, the gap's dE/d ln V was on average 1.0 eV from the measured one and its dE/dP 7 meV per GPa, though a soft crystal's error per GPa can be many times that, and those tests say nothing of a magnet's slopes."}, "notes": ["Its molecules, chains or layers are only weakly bound to one another, so the modulus, and any slope per GPa, is rough.", "The remaining notes are on the crystal's structure and ground state.", "Without a U, the gap in r²SCAN+rVV10 of a compound with moments on an open d shell can be several times too narrow.", "r²SCAN+rVV10 can choose the wrong magnetic order, or give one to a crystal that really has none."], "caution": "Some of these results are doubtful; see the notes after them.", "structure": {"cell": {"a": 3.785, "b": 7.47, "c": 10.063, "alpha": 92.1, "beta": 98.39, "gamma": 105.64}, "sites": [["Co", "1a", 0, 0, 0], ["C", "2i", 0.0587, 0.1799, 0.2902], ["C", "2i", 0.4744, 0.7036, 0.1946], ["N", "2i", 0.0954, 0.099, 0.1926], ["N", "2i", 0.4174, 0.4496, 0.7901], ["N", "2i", 0.4386, 0.8031, 0.3003], ["H", "2i", 0.3649, 0.4969, 0.6981], ["H", "2i", 0.3603, 0.9213, 0.2857], ["H", "2i", 0.4026, 0.5298, 0.8717], ["H", "2i", 0.5185, 0.7724, 0.3957], ["S", "2i", 0.0092, 0.2908, 0.424], ["S", "2i", 0.383, 0.7713, 0.0328]], "relaxed_in": "r²SCAN+rVV10", "starting_structure": "a measured one from the Crystallography Open Database"}, "values": {"gap_slope_with_pressure_meV_per_GPa": -29.5, "gap_slope_with_log_volume_eV": 0.61, "least_direct_gap_slope_with_log_volume_eV": 0.54, "log_moment_slope_with_log_volume": 0.07, "hydrostatic_bulk_modulus_GPa": 20.8}, "ground_state": {"method": "r²SCAN+rVV10", "program": "dft", "energy_above_hull_meV_per_atom": 109, "band_gap_eV": 1.37, "magnetic_order": "antiferromagnetic"}, "notes_on_the_results": {"notes": ["With 2% less and more volume (steps of 0.02 in ln V), and the shape and atoms relaxed, in the same magnetic order, the pressure changes by +0.44 and −0.39 GPa, which is a bulk modulus of 20.8 GPa. Each 1% of volume changes a by 0.35%, b by 0.30% and c by 0.21%, and the angles too.", "The r²SCAN+rVV10 gap changes by −13 meV when squeezed and by +12 meV when stretched, so dE/d ln V is 0.61 eV and dE/dP is −29.5 meV per GPa.", "The least direct gap changes by −11 meV when squeezed and by +10 meV when stretched, so its dE/d ln V is 0.54 eV and its dE/dP is −25.9 meV per GPa.", "The integral of the spin density's size, which is 0.13 μB per atom, changes by −0.14% when squeezed and by +0.13% when stretched, so d ln m/d ln V is 0.07.", "A slope of under 1 eV in the volume is within the method's error, so even its sign is unsure."]}, "run_times": {"this_property": ["r²SCAN+rVV10 relaxation in a fixed cell, 11 runs (46 atoms, 80 k-points, spin-polarised): from 51 s (3 steps) to 1.9 min (7 steps) on 16 vCPUs (AMD EPYC), summing to 15 min.", "r²SCAN+rVV10 single point with band energies, 3 runs (46 atoms, 80 k-points, spin-polarised): from 47 s (bands at 53 k-points) to 60 s (bands at 54 k-points) on 16 vCPUs (AMD EPYC), summing to 2.6 min.", "Together these used 4.7 vCPU-hours."]}}